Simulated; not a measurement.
{"formula": "Zr2Te3", "space_group": "C2/m", "property": "band gap", "method": {"name": "HSE06, without phonons or spin–orbit coupling", "program": "dft", "known_error": "In our tests HSE06 closed several narrow gaps, of up to 0.3 eV, and an optical one of 0.75 eV. A zero can also be false where the real crystal has a lower symmetry."}, "notes": ["The calculation keeps the crystal's symmetry, so it could miss a gap that needs orbitals or charges to order, or atoms to pair."], "structure": {"cell": {"a": 6.95, "b": 12.019, "c": 7.127, "beta": 109.07}, "sites": [["Zr", "2a", 0, 0, 0], ["Zr", "2d", 0, 0.5, 0.5], ["Zr", "4g", 0, 0.334, 0], ["Te", "4i", 0.2344, 0, 0.7376], ["Te", "8j", 0.2493, 0.1722, 0.2649]], "relaxed_in": "r²SCAN+rVV10", "starting_structure": "a calculated one from the Open Quantum Materials Database"}, "values": {"band_gap_eV": 0.0, "band_gap_with_spin_orbit_eV": null}, "ground_state": {"method": "r²SCAN+rVV10", "program": "dft", "energy_above_hull_meV_per_atom": 45, "band_gap_eV": 0.0, "band_gap_with_spin_orbit_eV": 0.0, "magnetic_order": "none"}, "notes_on_the_results": {"notes": ["HSE06 with spin–orbit coupling wasn't run, since so plain a metal would have no gap with it either.", "The remaining notes are on the crystal's structure and ground state.", "Another structure of this formula, one from the Materials Project in space group R-3, lies 43 meV per atom below the crystal."]}, "run_times": {"this_property": ["HSE06 single point with band energies (10 atoms, 63 k-points, bands at 12 k-points): 32 s on 16 vCPUs (AMD EPYC)."]}}